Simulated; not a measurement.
{"formula": "Cs2Cu3ThF12", "space_group": "C2", "property": "magnetic ordering temperature, exchange couplings and magnons", "method": {"name": "r²SCAN+U (U = 3 eV on Cu) fit to collinear orders' energies, with a classical Monte Carlo", "program": "The DFT code and UppASD 6.0.2", "known_error": "Our tests had too few crystals with such spins to give its error."}, "notes": ["These values belong to the calculated collinear order, which may well not be the real one, and another order would have others.", "The couplings are from the energies of collinear orders, with the relaxed crystal held. 15 runs were made, in cells of up to 72 atoms. The k-meshes have 9 to 18 points.", "The Curie–Weiss temperature is much rougher than an ordering temperature, and can have the wrong sign where couplings compete.", "With the same couplings, quantum spins S would have mean-field and Curie–Weiss temperatures (S + 1)/S times as large as these classical ones.", "With a U the couplings and magnons may still be too strong. Classical spins order too low, which can hide that in the temperature.", "An element's sites are numbered as they come in the structure.", "The values leave out spin–orbit coupling.", "The remaining notes are on the crystal's structure and ground state.", "In our tests on five chlorides and bromides, the gap in r²SCAN with a U was up to 1.5 eV too narrow. We have tested no fluoride, whose gap may be several eV too narrow.", "r²SCAN+U can choose the wrong magnetic order, or give one to a crystal that really has none."], "caution": "Some of these results are doubtful; see the notes after them.", "structure": {"cell": {"a": 12.567, "b": 7.285, "c": 7.814, "beta": 122.35}, "sites": [["Cs", "4c", 0.1058, 0, 0.315], ["Cu", "2a", 0, 0.5197, 0], ["Cu", "4c", 0.2478, 0.2703, 0.9942], ["Th", "2b", 0, 0.5162, 0.5], ["F", "4c", 0.0857, 0.3306, 0.9483], ["F", "4c", 0.0993, 0.7106, 0.9887], ["F", "4c", 0.1082, 0.5426, 0.3461], ["F", "4c", 0.1286, 0.7558, 0.664], ["F", "4c", 0.1373, 0.2831, 0.6445], ["F", "4c", 0.2112, 0.0205, 0.0176]], "relaxed_in": "r²SCAN+U (U = 3 eV on Cu)", "starting_structure": "a calculated one from the Alexandria database"}, "values": {"neel_temperature_K": null}, "ground_state": {"method": "r²SCAN+U", "program": "dft", "energy_above_hull_meV_per_atom": 48, "magnetic_order": "antiferromagnetic"}, "notes_on_the_results": {"notes": ["Without a U, this fit gave KCuF₃ five times its measured temperature, so with spins on Cu none of the figures below is given as a value.", "They are fitted to E = −Σ J e·e over pairs of unit vectors, so a positive J favours parallel spins. There are 8 couplings, out to 6.9 Å, which take in those of longer bonds. Of the couplings, 1 is too small to tell from none, and taken as none. The fit misses the energies by 0.05 meV per spin, where those energies span 27 meV per spin. The spins are Cu1 1.0 and Cu2 1.0 μB, by the orders' net moments.", "The chief couplings in meV, each with the first atom's number of such neighbours and how their spins lie: Cu1–Cu2 −10.3 (2 at 3.63 Å, opposed), −6.7 (2 at 3.63 Å, parallel), −0.46 (2 at 6.30 Å, parallel), −0.33 (2 at 6.30 Å, opposed); Cu2–Cu2 −9.5 (2 at 3.64 Å, opposed), −0.47 (1 at 6.28 Å, parallel), −0.22 (1 at 6.28 Å, parallel).", "All of one atom's couplings add up to: Cu1 +6.95, Cu2 +21.8 meV. In such a sum each counts as positive where it favours this order. In the model, parallel spins lie 27 meV per spin above this order, with the structure held.", "Cooled in UppASD, the model ends in a spiral or canted state, 1.2 meV per spin below this order. That gain is 12.0% of the cooled state's energy. In that state the Cu1–Cu2 pairs at 3.63 Å that are parallel in this order have a mean cosine of −0.07, and the Cu2–Cu2 pairs at 3.64 Å that are opposed in this order have a mean cosine of −0.66.", "In a classical Monte Carlo (UppASD) the cooled state orders at 8.4 K, against 78 K in mean field. That state isn't the collinear order that was calculated. In one direction its order has next to no stiffness, since its layers or chains are hardly coupled or since couplings cancel, and a lone layer or chain of such spins never quite orders. So the Monte Carlo's figure is only an estimate: the temperature at which the order spreads across the finite sample that was simulated, or across one of its layers. Whether and where the real crystal orders would depend on its anisotropy and on quantum fluctuations, which are left out. The Curie–Weiss temperature is −143 K for these classical spins.", "The remaining notes are on the crystal's structure and ground state.", "The crystal's relaxation began in space group R-3m with 18 atoms in the primitive cell, and didn't keep that symmetry."]}, "run_times": {"this_property": ["r²SCAN+U single point, 15 runs (spin-polarised): from 18 s (36 atoms, 18 k-points) to 3.3 min (72 atoms, 12 k-points) on 16 vCPUs, summing to 23 min.", "UppASD, classical Heisenberg Monte Carlo temperature scan with the model's ground state (6 spins and 24 couplings per cell, supercells of some thousands of spins): 95 s on 16 vCPUs (AMD EPYC).", "Together these used 6.5 vCPU-hours."]}}